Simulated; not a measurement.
{"formula": "C40H34N4", "space_group": "P-1", "property": "relaxed structure and formation energy", "method": {"name": "r²SCAN+rVV10", "program": "dft", "known_error": "On molecular and organic crystals with hydrogen in our tests, none with a Hubbard U, it put 14 formation energies 0.1 eV per atom below their measured enthalpies, and made volumes 5% too small, on average. Its competing phases and elements may have used any of our builds. Put on one zero, their energies agreed within 0.13 meV per atom in nine of ten, but about one magnetic run in fifty ended in another state."}, "notes": ["The hull is built from a list of measured and predicted phases of these elements, in the same method. Most of those were relaxed by a learned potential and then loosely by DFT, which in a few left the potential's cell as it was.", "The formation energy leaves out zero-point energy, which matters with so much hydrogen, and in our tests those of compounds rich in N–H bonds lay 0.06 to 0.19 eV per atom below their measured enthalpies.", "The cohesive energy is relative to free atoms, and not to free molecules.", "An organic compound can lie far above the hull and still keep, since its bonds change only over high barriers.", "The groups are judged by their atoms' distances, and leave out bonds to metals.", "A label such as C1 counts that element's sites, in the structure's order.", "The formation energy is relative to graphite, H₂ molecules and N₂ molecules.", "Our list of phases has no other structure of this formula, so none was compared."], "caution": "Some of these results are doubtful; see the notes after them.", "structure": {"cell": {"a": 8.336, "b": 8.399, "c": 10.329, "alpha": 74.49, "beta": 89.42, "gamma": 88.03}, "sites": [["C", "2i", -0.0021, 0.4373, 0.2643], ["C", "2i", 0.0101, 0.6327, 0.597], ["C", "2i", 0.1025, 0.7665, 0.1181], ["C", "2i", 0.1464, 0.5179, 0.8059], ["C", "2i", 0.1568, 0.6647, 0.532], ["C", "2i", 0.1532, 0.4576, 0.191], ["C", "2i", 0.177, 0.8951, 0.0317], ["C", "2i", 0.1912, 0.6181, 0.1191], ["C", "2i", 0.1954, 0.0232, 0.6587], ["C", "2i", 0.2079, 0.1513, 0.2747], ["C", "2i", 0.2483, 0.3145, 0.1945], ["C", "2i", 0.2652, 0.136, 0.7059], ["C", "2i", 0.2929, 0.5508, 0.7406], ["C", "2i", 0.301, 0.6288, 0.6034], ["C", "2i", 0.3143, 0.8305, 0.9772], ["C", "2i", 0.3299, 0.0479, 0.2587], ["C", "2i", 0.3777, 0.1015, 0.8239], ["C", "2i", 0.4208, 0.9206, 0.8824], ["C", "2i", 0.4413, 0.1468, 0.1649], ["C", "2i", 0.4587, 0.6806, 0.5373], ["H", "2i", -0.0024, 0.7736, 0.1786], ["H", "2i", 0.1005, 0.3382, 0.46], ["H", "2i", 0.1004, 0.1199, 0.3332], ["H", "2i", 0.116, 0.0598, 0.5726], ["H", "2i", 0.1437, 0.4603, 0.9132], ["H", "2i", 0.1414, 0.0238, 0.0105], ["H", "2i", 0.1587, 0.7198, 0.424], ["H", "2i", 0.215, 0.8916, 0.7031], ["H", "2i", 0.242, 0.2669, 0.6584], ["H", "2i", 0.3249, 0.1551, 0.9009], ["H", "2i", 0.3403, 0.9169, 0.3044], ["H", "2i", 0.4035, 0.5205, 0.7977], ["H", "2i", 0.4027, 0.583, 0.013], ["H", "2i", 0.4645, 0.6658, 0.4355], ["H", "2i", 0.4407, 0.3898, 0.4054], ["H", "2i", 0.4772, 0.8112, 0.5302], ["H", "2i", 0.486, 0.1719, 0.7936], ["N", "2i", 0.3203, 0.663, 0.0354], ["N", "2i", 0.3893, 0.3091, 0.1271]], "relaxed_in": "r²SCAN+rVV10", "before_relaxation": {"source": "a measured one from the Crystallography Open Database", "space_group": "P-1", "cell": {"a": 8.376, "b": 8.47, "c": 10.799, "alpha": 72.61, "beta": 88.85, "gamma": 87.96}, "sites": [["C", "2i", 0.0031, 0.4347, 0.2587], ["C", "2i", 0.0063, 0.6252, 0.607], ["C", "2i", 0.109, 0.7639, 0.1137], ["C", "2i", 0.1387, 0.5312, 0.8098], ["C", "2i", 0.1526, 0.6574, 0.5445], ["C", "2i", 0.159, 0.456, 0.187], ["C", "2i", 0.1819, 0.893, 0.0292], ["C", "2i", 0.1975, 0.6167, 0.1164], ["C", "2i", 0.2053, 0.0362, 0.6652], ["C", "2i", 0.2092, 0.1486, 0.2704], ["C", "2i", 0.2515, 0.3127, 0.1912], ["C", "2i", 0.271, 0.1442, 0.7123], ["C", "2i", 0.2843, 0.5638, 0.7464], ["C", "2i", 0.2939, 0.6307, 0.6131], ["C", "2i", 0.3185, 0.8322, 0.9762], ["C", "2i", 0.3265, 0.0454, 0.2542], ["C", "2i", 0.3825, 0.1062, 0.8252], ["C", "2i", 0.4242, 0.9236, 0.8831], ["C", "2i", 0.4393, 0.1429, 0.1623], ["C", "2i", 0.4519, 0.6807, 0.5474], ["H", "2i", 0.0149, 0.7705, 0.1627], ["H", "2i", 0.0888, 0.3556, 0.4426], ["H", "2i", 0.1164, 0.1201, 0.3233], ["H", "2i", 0.1359, 0.0731, 0.593], ["H", "2i", 0.1356, 0.4849, 0.9015], ["H", "2i", 0.1473, 0.0058, 0.0088], ["H", "2i", 0.1563, 0.6987, 0.4525], ["H", "2i", 0.2271, 0.9212, 0.7033], ["H", "2i", 0.2454, 0.2577, 0.6708], ["H", "2i", 0.333, 0.1483, 0.8936], ["H", "2i", 0.3343, 0.9294, 0.2954], ["H", "2i", 0.3798, 0.5397, 0.7954], ["H", "2i", 0.401, 0.5965, 0.0205], ["H", "2i", 0.4526, 0.6648, 0.4612], ["H", "2i", 0.4622, 0.3877, 0.4005], ["H", "2i", 0.4685, 0.7974, 0.5389], ["H", "2i", 0.4824, 0.1662, 0.7965], ["N", "2i", 0.3252, 0.6642, 0.0342], ["N", "2i", 0.3905, 0.3064, 0.1248]]}}, "values": {"formation_energy_eV_per_atom": 0.021, "energy_above_hull_meV_per_atom": 186, "cohesive_energy_eV_per_atom": 5.2, "band_gap_eV": 1.47, "gap_is_direct": true, "least_direct_gap_eV": 1.47, "density_g_per_cm3": 1.36, "volume_Å3_per_atom": 8.93, "magnetic_order": "none", "covalent_groups_of_non_metals_per_formula_unit": {"C40H34N4": 1}, "dimensions_of_bonding": 0, "is_polar": false, "nearest_neighbours_Å": {"H–N": 1.01, "C–H": 1.08, "C–C": 1.33, "C–N": 1.37}, "neighbours": {"C1, C6, C14 and C18": "3 C at 1.40 to 1.51 Å", "C2, C3, C4, C5, C7, C10, C13 and C16": "1 H at 1.08 to 1.09 Å and 2 C at 1.35 to 1.45 Å (C–C–C 106 to 121°)", "C8, C11, C15 and C19": "1 N at 1.37 Å and 2 C at 1.40 to 1.45 Å", "C9": "2 H at 1.08 Å (117° apart) and 1 C at 1.33 Å", "C12": "1 H at 1.09 Å and 2 C at 1.33 and 1.50 Å (C–C–C 126°)", "C17": "2 H at 1.09 and 1.10 Å (103° apart) and 2 C at 1.50 and 1.51 Å (C–C–C 114°)", "C20": "3 H (2 at 1.09 and 1 at 1.10 Å) and 1 C at 1.50 Å", "H1, H2, H3, H4, H5, H6, H7, H8, H9, H10, H11, H12, H14, H15, H16 and H17": "1 C at 1.08 to 1.10 Å", "H13": "1 N at 1.01 Å, facing 1 N at 2.29 Å (N–H···N 118°)", "N1": "1 H at 1.01 Å and 2 C at 1.37 Å (C–N–C 110°)", "N2": "2 C at 1.37 Å (105° apart)"}, "lowest_mixture_of_other_formulas": [{"formula": "C", "share_of_atoms": 0.442}, {"formula": "CH4", "space_group": "I-43m", "share_of_atoms": 0.353, "formation_energy_eV_per_atom": -0.258, "structure_is_from": "the Materials Project"}, {"formula": "NH3", "space_group": "P2_13", "share_of_atoms": 0.205, "formation_energy_eV_per_atom": -0.365, "structure_is_from": "the Materials Project"}], "energy_above_that_mixture_meV_per_atom": 186}, "measured": ["Measured at 123 K: a = 8.376 Å, b = 8.470 Å, c = 10.799 Å, α = 72.61°, β = 88.85° and γ = 87.96° (Journal of Organic Chemistry, 2007; COD 4023987). The relaxed volume is 4.7% smaller. In the measured cell, the relaxed fractional coordinates put every atom but H within 0.18 Å of its measured place, and every H within 0.33 Å. A measured place of H is often rough, above all where it was found with X-rays, which hardly see H and put it too near the atom that it is bonded to."], "notes_on_the_results": {"notes": ["DFT reaches this structure both by itself and after a learned potential has taken the relaxation's first steps. No distortion of lower symmetry was looked for, except any that an order of spins or orbitals brings, so the crystal may be unstable against one.", "The strongest bonds, judged by their lengths, form separate C₄₀H₃₄N₄ groups, and the shortest contact between those is H–H at 2.30 Å. Between atoms other than H it is C–C at 3.25 Å.", "No moments survive from a start with parallel spins.", "The band gap is direct, at Γ.", "In our tests on crystals of molecules, so narrow a gap in r²SCAN+rVV10 was typically 25 to 40% narrower than HSE06's, which may itself be too narrow."]}, "run_times": {"relaxation_and_ground_state": ["The learned potential PET-MAD, first guess at the structure, which DFT may not use (78 atoms): 76 s on 4 vCPUs (AMD EPYC).", "r²SCAN+rVV10 single point, 2 runs (78 atoms, 18 k-points, spin-polarised): 18 to 22 s each on 16 vCPUs (AMD EPYC).", "r²SCAN+rVV10 relaxation, 4 runs (78 atoms): from 12 s (18 k-points, 2 steps) to 41 s (18 k-points, 14 steps) on 16 vCPUs, summing to 2.0 min.", "r²SCAN+rVV10 single point with band energies, 2 runs (78 atoms, 18 k-points): 14 s (bands at 23 k-points) and 26 s (bands at 68 k-points) on 16 vCPUs (AMD EPYC).", "Together these used 59 vCPU-minutes."]}}